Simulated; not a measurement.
{"formula": "ZnCr2PaO8", "space_group": "F222", "property": "magnetic ordering temperature, exchange couplings and magnons", "method": {"name": "r²SCAN+U (U = 1 eV on Cr) fit to collinear orders' energies, with a classical Monte Carlo", "program": "The DFT code and UppASD 6.0.2", "known_error": "On oxides and fluorides with a U it was mostly too low, and came within a quarter of the measured ordering temperature for 7 of 9 in our first test but only 1 of 11 in a second, where it gave 0.1 to 2 times the measured one, and it was far too high for a ferromagnetic iodide."}, "notes": ["The couplings are from the energies of collinear orders, with the relaxed crystal held. 19 runs were made, in cells of up to 24 atoms. The k-meshes have 54 to 125 points.", "The Curie–Weiss temperature is much rougher than an ordering temperature, and can have the wrong sign where couplings compete.", "A coupling's neighbours are the number of such pairs that an atom of its first site has, on average.", "With a U the couplings and magnons may still be too strong. Classical spins order too low, which can hide that in the temperature.", "An element's sites are numbered as they come in the structure.", "The values leave out spin–orbit coupling.", "The remaining notes are on the crystal's structure and ground state.", "Few compounds of Pa have been made, so a missing competing phase is likelier than usual.", "r²SCAN+U can choose the wrong magnetic order, or give one to a crystal that really has none.", "With a U, an order of the d orbitals can distort a crystal far more than it really does."], "structure": {"cell": {"a": 6.387, "b": 9.67, "c": 9.682}, "sites": [["Zn", "4a", 0, 0, 0], ["Cr", "4b", 0, 0, 0.5], ["Cr", "4d", 0.25, 0.25, 0.75], ["Pa", "4c", 0.25, 0.25, 0.25], ["O", "16k", 0.077, 0.1512, 0.8413], ["O", "16k", 0.1771, 0.0986, 0.4046]], "relaxed_in": "r²SCAN+U (U = 1 eV on Cr)", "starting_structure": "a calculated one from the Alexandria database"}, "values": {"curie_temperature_K": 37, "mean_field_temperature_K": 52, "curie_weiss_temperature_K": 28, "model_keeps_the_order": true, "magnon_bandwidth_meV": 47, "spin_wave_stiffness_meV_Å2": 53, "exchange_stiffness_pJ_per_m": 0.42, "mean_spins_with_what_they_induce_μB": {"Cr1": 2.0, "Cr2": 1.0}, "chief_couplings": [{"pair": "Cr1–Cr2", "distance_Å": 3.78, "neighbours": 4, "J_meV": 1.88}, {"pair": "Cr1–Cr2", "distance_Å": 5.89, "neighbours": 4, "J_meV": 0.79}, {"pair": "Cr1–Cr1", "distance_Å": 5.8, "neighbours": 4, "J_meV": -0.6}, {"pair": "Cr1–Cr1", "distance_Å": 5.8, "neighbours": 4, "J_meV": -0.37}, {"pair": "Cr1–Cr1", "distance_Å": 6.39, "neighbours": 2, "J_meV": 0.04}, {"pair": "Cr1–Cr1", "distance_Å": 6.84, "neighbours": 4, "J_meV": 0.14}, {"pair": "Cr2–Cr2", "distance_Å": 5.8, "neighbours": 4, "J_meV": 0.07}, {"pair": "Cr2–Cr2", "distance_Å": 6.39, "neighbours": 2, "J_meV": 3.09}, {"pair": "Cr2–Cr2", "distance_Å": 6.84, "neighbours": 4, "J_meV": 0.03}]}, "ground_state": {"method": "r²SCAN+U", "program": "dft", "energy_above_hull_meV_per_atom": 181, "magnetic_order": "ferromagnetic"}, "notes_on_the_results": {"notes": ["They are fitted to E = −Σ J e·e over pairs of unit vectors, so a positive J favours parallel spins. There are 10 couplings, out to 6.8 Å, which take in those of longer bonds. Of the couplings, 1 is too small to tell from none, and taken as none. The fit misses the energies by 0.02 meV per spin, where those energies span 11 meV per spin.", "All of one atom's couplings add up to: Cr1 +7.49, Cr2 +17.3 meV.", "In the model this order is stable against every small turn, so no spiral, canting or other order lies lower.", "The magnons are from linear spin-wave theory without anisotropy. Their stiffness is the geometric mean of three principal values that run from 29 to 130 meV Å².", "With the same couplings, quantum spins that all had one S would have mean-field and Curie–Weiss temperatures (S + 1)/S times as large as these classical ones. But the model's moments differ in size, and if the real spins do too, no such factor holds.", "The remaining notes are on the crystal's structure and ground state.", "The crystal's relaxation began in space group I-4m2 with 12 atoms in the primitive cell, and didn't keep that symmetry.", "In our tests on oxides of tetravalent or pentavalent Cr, so narrow a gap in r²SCAN with a U was typically a quarter of HSE06's. So it may be several times too narrow, though the only one that we could set against measurement was too wide."]}, "run_times": {"this_property": ["r²SCAN+U single point, 14 runs (24 atoms, spin-polarised): from 18 s to 1.8 min (both of those: 75 k-points) on 16 vCPUs, summing to 14 min.", "r²SCAN+U single point, 5 runs (spin-polarised): from 76 s (12 atoms, 5×5×5 k-mesh) to 2.8 min (24 atoms, 54 k-points) on 4 vCPUs (Intel Xeon), summing to 10 min.", "UppASD, classical Heisenberg Monte Carlo temperature scan with the model's ground state and spin waves (2 spins and 20 couplings per cell, supercells of some thousands of spins): 17 s on 16 vCPUs (AMD EPYC).", "Together these used 4.5 vCPU-hours."]}}